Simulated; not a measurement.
{"formula": "Ga2GeV12S24", "space_group": "Imm2", "property": "band gap and magnetic moments under pressure", "method": {"name": "r²SCAN, from cells of slightly less and more volume with the shape and atoms relaxed, at 0 K", "program": "dft", "known_error": "In our tests of r²SCAN on nine mostly stiff crystals without moments, the gap's dE/d ln V was on average 1.0 eV from the measured one and its dE/dP 7 meV per GPa, though a soft crystal's error per GPa can be many times that, and those tests say nothing of a magnet's slopes."}, "notes": ["The remaining notes are on the crystal's structure and ground state.", "r²SCAN can choose the wrong magnetic order, or give one to a crystal that really has none."], "caution": "Some of these results are doubtful; see the notes after them.", "structure": {"cell": {"a": 6.88, "b": 20.606, "c": 9.751}, "sites": [["Ga", "4d", 0, 0.3342, -0.0002], ["Ge", "2a", 0, 0, 0.0006], ["V", "4c", 0.2149, 0, 0.6123], ["V", "4d", 0, 0.0716, 0.3893], ["V", "4d", 0, 0.262, 0.3933], ["V", "4d", 0, 0.4014, 0.3974], ["V", "8e", 0.2105, 0.3322, 0.6057], ["S", "4c", 0.253, 0, 0.3739], ["S", "4c", 0.2718, 0, 0.8709], ["S", "4d", 0, 0.0843, 0.6279], ["S", "4d", 0, 0.0901, 0.1314], ["S", "4d", 0, 0.2428, 0.1346], ["S", "4d", 0, 0.2463, 0.6266], ["S", "4d", 0, 0.4182, 0.6294], ["S", "4d", 0, 0.4228, 0.1412], ["S", "8e", 0.2304, 0.1675, 0.3621], ["S", "8e", 0.2434, 0.1671, 0.8711]], "relaxed_in": "r²SCAN", "starting_structure": "a calculated one from the Materials Project"}, "values": {"gap_slope_with_pressure_meV_per_GPa": 3.7, "gap_slope_with_log_volume_eV": -0.27, "least_direct_gap_slope_with_log_volume_eV": null, "log_moment_slope_with_log_volume": 0.73, "hydrostatic_bulk_modulus_GPa": 72.7}, "ground_state": {"method": "r²SCAN", "program": "dft", "energy_above_hull_meV_per_atom": 2, "band_gap_eV": 0.12, "magnetic_order": "ferrimagnetic", "kind_of_order_is_decided_in_this_method": false}, "notes_on_the_results": {"notes": ["With 1% less and more volume (steps of 0.01 in ln V), and the shape and atoms relaxed, in the same magnetic order, the pressure changes by +0.75 and −0.70 GPa, which is a bulk modulus of 72.7 GPa. Each 1% of volume changes a by 0.36%, b by 0.31% and c by 0.33%.", "The r²SCAN gap changes by +5 meV when squeezed and by −1 meV when stretched, so dE/d ln V is −0.27 eV and dE/dP is 3.7 meV per GPa. The two sides differ, so that slope is rough.", "The least direct gap is given no slope, since the cell folds the bands of a smaller one.", "The integral of the spin density's size, which is 0.52 μB per atom, changes by −0.81% when squeezed and by +0.65% when stretched, so d ln m/d ln V is 0.73. The net moment doesn't change.", "A slope of under 1 eV in the volume is within the method's error, so even its sign is unsure.", "The remaining notes are on the crystal's structure and ground state.", "The magnetic order is undecided, since the lowest states are too close to rank with confidence.", "Against the structure on which the magnetic orders were first compared, the lowest one's relaxation shifts atoms by up to 0.07 Å.", "Calculated moments can open a gap as narrow as this crystal's in one that is really a metal, as r²SCAN's do in TaSe₂, though a real gap may also be wider."]}, "run_times": {"this_property": ["r²SCAN relaxation in a fixed cell, 6 runs (39 atoms, 64 k-points, spin-polarised): from 2.6 min to 5.3 min (both of those: 6 steps) on 16 vCPUs, summing to 24 min.", "r²SCAN single point with band energies, 3 runs (39 atoms, 64 k-points, spin-polarised): from 71 s (bands at 48 k-points) to 3.8 min (bands at 61 k-points) on 16 vCPUs, summing to 7.7 min.", "Together these used 8.4 vCPU-hours."]}}